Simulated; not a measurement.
{"formula": "C4H14GaN", "space_group": "Pnma", "property": "electric field gradients and quadrupole couplings", "method": {"name": "r²SCAN+rVV10", "program": "dft", "known_error": "In our tests on 74 crystals, 83 quadrupole couplings of various elements lay typically 10% from the measured ones, and within 25% four times in five, though small ones can be far off."}, "notes": ["The gradients are for atoms at rest. Vzz is the tensor's principal value of largest size. A coupling is the size of eQVzz/h, for the isotope's tabulated quadrupole moment Q (Stone, IAEA, INDC(NDS)-0833, 2021). A site's number counts its element's sites in the structure's order.", "Our tests had no ²H, and no ¹⁴N in a molecule. Where water or a CH₃, NH₃ or NH₄ group turns, a measured coupling is an average, and can be far smaller.", "The remaining notes are on the crystal's structure and ground state.", "In a crystal of molecules, the gap in r²SCAN+rVV10 was typically 35 to 45% narrower than by G₀W₀ in our tests."], "structure": {"cell": {"a": 15.793, "b": 7.833, "c": 5.8}, "sites": [["N", "4c", 0.1956, 0.25, 0.1006], ["H", "4c", 0.2433, 0.25, 0.592], ["H", "4c", 0.4828, 0.25, 0.5031], ["H", "8d", 0.0196, 0.0868, 0.356], ["H", "8d", 0.0625, 0.1366, 0.8464], ["H", "8d", 0.1008, 0.5248, 0.21], ["H", "8d", 0.124, 0.0883, 0.4674], ["H", "8d", 0.163, 0.5807, 0.7942], ["H", "8d", 0.2057, 0.1464, -0.003], ["Ga", "4c", 0.2884, 0.25, 0.3517], ["C", "4c", 0.0498, 0.25, 0.9502], ["C", "4c", 0.1036, 0.25, 0.1685], ["C", "8d", 0.0865, 0.0901, 0.3095]], "relaxed_in": "r²SCAN+rVV10", "starting_structure": "a measured one from the Crystallography Open Database"}, "values": {"sites": {"N": {"Vzz_1e21_V_per_m2": -4.99, "asymmetry": 0.24, "isotope": "14N", "quadrupole_coupling_size_MHz": 2.47, "highest_NQR_line_MHz": 2.0}, "H1": {"Vzz_1e21_V_per_m2": 1.08, "asymmetry": 0.06, "isotope": "2H", "quadrupole_coupling_size_MHz": 0.075, "highest_NQR_line_MHz": 0.057}, "H2": {"Vzz_1e21_V_per_m2": 2.8, "asymmetry": 0.03, "isotope": "2H", "quadrupole_coupling_size_MHz": 0.193, "highest_NQR_line_MHz": 0.146}, "H3": {"Vzz_1e21_V_per_m2": 2.8, "asymmetry": 0.03, "isotope": "2H", "quadrupole_coupling_size_MHz": 0.194, "highest_NQR_line_MHz": 0.147}, "H4": {"Vzz_1e21_V_per_m2": 2.77, "asymmetry": 0.03, "isotope": "2H", "quadrupole_coupling_size_MHz": 0.192, "highest_NQR_line_MHz": 0.145}, "H5": {"Vzz_1e21_V_per_m2": 2.78, "asymmetry": 0.03, "isotope": "2H", "quadrupole_coupling_size_MHz": 0.192, "highest_NQR_line_MHz": 0.146}, "H6": {"Vzz_1e21_V_per_m2": 2.75, "asymmetry": 0.02, "isotope": "2H", "quadrupole_coupling_size_MHz": 0.19, "highest_NQR_line_MHz": 0.143}, "H7": {"Vzz_1e21_V_per_m2": 1.06, "asymmetry": 0.03, "isotope": "2H", "quadrupole_coupling_size_MHz": 0.074, "highest_NQR_line_MHz": 0.056}, "H8": {"Vzz_1e21_V_per_m2": 3.32, "asymmetry": 0.07, "isotope": "2H", "quadrupole_coupling_size_MHz": 0.23, "highest_NQR_line_MHz": 0.176}, "Ga": {"Vzz_1e21_V_per_m2": 17.1, "asymmetry": 0.01, "Vzz_axis": "towards a neighbouring N", "isotope": "69Ga", "quadrupole_coupling_size_MHz": 70.8, "highest_NQR_line_MHz": 35.4}, "C1": {"Vzz_1e21_V_per_m2": 0.6, "asymmetry": 0.26}, "C2": {"Vzz_1e21_V_per_m2": 3.16, "asymmetry": 0.02}, "C3": {"Vzz_1e21_V_per_m2": 0.64, "asymmetry": 0.47}}}, "ground_state": {"method": "r²SCAN+rVV10", "program": "dft", "energy_above_hull_meV_per_atom": 133, "magnetic_order": "none"}, "notes_on_the_results": {"notes": ["Among the atoms of Ga, Vzz lies along 2 different directions.", "By Löwdin's projections, Ga's p orbital along the axis of Vzz holds 0.37 electrons, and the two across it 0.74 each on average. These counts move charge from anions to cations, so they compare only between sites with like neighbours, and to about 0.03 electron. In our tests such counts followed large changes of a gradient, but not always those of about 10%.", "The remaining notes are on the crystal's structure and ground state.", "Its volume ends 8% smaller than in the measured structure from which it began. The calculation leaves out thermal and zero-point expansion."]}, "run_times": {"this_property": ["r²SCAN+rVV10 single point with electric field gradients (80 atoms, 60 k-points): 17 s on 16 vCPUs (AMD EPYC).", "r²SCAN+rVV10 single point (80 atoms, 60 k-points): 23 s on 16 vCPUs (AMD EPYC).", "Together these used 11 vCPU-minutes."]}}